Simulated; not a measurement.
{"formula": "EuF3", "space_group": "Pnma", "property": "relaxed structure and ground state", "method": {"name": "PBE+D3", "program": "dft", "in_general": "The crystal is relaxed with density functional theory in a plane-wave PAW code, using PBE+D3, with spin. That is PBE, a GGA functional, with the D3(BJ) correction for dispersion forces. DFT starts from a learned potential's guess (PET-MAD or PET-OMat) where that lies near the starting structure, and from the starting structure too where the guess goes far. A few collinear magnetic orders are tried wherever a moment survives, and the relaxation keeps the starting symmetry unless such an order lowers it. All this is at 0 K, for perfectly ordered crystals, without zero-point energy, spin–orbit coupling or a Hubbard U.", "caveats": ["The ground state's runs didn't search the filling of the open d or f shell, so a state of lower energy, perhaps with a gap, may have been missed."]}, "caution": "Some of these results are doubtful; see the notes after them.", "values": {"volume_Å3_per_atom": 12.97, "density_g_per_cm3": 6.69, "formation_energy_eV_per_atom": -3.674, "band_gap_eV": 0.0, "magnetic_order": "ferromagnetic", "net_spin_moment_μB_per_formula_unit": 6.0, "largest_atomic_spin_moment_μB": 5.93}, "structure": {"cell": {"a": 6.66, "b": 7.066, "c": 4.41}, "sites": [["Eu", "4c", 0.1333, 0.25, 0.0619], ["F", "4c", 0.4819, 0.25, 0.924], ["F", "8d", 0.1646, 0.5652, 0.8928]], "relaxed_in": "PBE+D3", "starting_structure": "a measured one from the Crystallography Open Database", "before_relaxation": {"space_group": "Pnma", "cell": {"a": 6.616, "b": 7.013, "c": 4.392}, "sites": [["Eu", "4c", 0.135, 0.25, 0.063], ["F", "4c", 0.478, 0.25, 0.924], ["F", "8d", 0.171, 0.565, 0.893]]}}, "measured": ["Measured at an unlisted temperature: a = 6.616 Å, b = 7.013 Å and c = 4.392 Å (Journal of Alloys and Compounds 347, 1, 2002; COD 1532444). The relaxed volume is 1.8% larger. In the measured cell, the relaxed fractional coordinates put every atom within 0.05 Å of its measured place."], "notes_on_the_results": {"notes": ["Relaxed EuF₃: space group Pnma, 16 atoms in the primitive cell, 12.97 Å³ per atom, 6.69 g/cm³", "Neighbours: Eu has 9 F at 2.36 to 2.48 Å. F1 has 3 Eu (1 at 2.37, 1 at 2.40 and 1 at 2.48 Å). F2 has 3 Eu (1 at 2.36 and 2 at 2.38 Å). The shortest Eu–Eu distance is 3.72 Å.", "Formation energy: −3.674 eV per atom, from bcc Eu (space group Im-3m, antiferromagnetic in PBE+D3) and F₂ molecules.", "A moment of about 6 μB marks Eu as trivalent, or nearly so. The real trivalent ion has no moment in its ground state, since its orbital moment, which is left out here, cancels its spin. PBE+D3 also puts its one empty majority-spin 4f level at or just above the Fermi level, which closes any real gap or makes it far too narrow.", "Magnetism: ferromagnetic, with a net moment of 6.00 μB per formula unit (μ₀M = 1.348 T). The moments within atomic spheres, whose radii are about 0.4 of each atom's shortest bond and so grow with it, are Eu 5.93 μB.", "This is the lowest state found from 13 collinear starts. On the structure relaxed from parallel spins, rougher runs with fewer k-points give the states these energies in meV per Eu, by the share of Eu–Eu pairs that are opposed: parallel, 0; half at 3.72 Å, 1/4 at 3.99 Å, none at 4.41 Å and 1/4 at 4.45 Å, +11.5; all at 3.72 Å, all at 3.99 Å, none at 4.41 Å and none at 4.45 Å, +15.0; none at 3.72 Å, half at 3.99 Å, none at 4.41 Å and half at 4.45 Å, +18.0. With the full k-points, and relaxed only where that promised a gain, the best other state of short period lies 15.0 meV per Eu higher. An order that turns over less often, as with two layers up and two down, or unevenly, as with one spin in four, lies closer to parallel spins, at +9.1 meV per Eu with the full k-points, but isn't counted as the best other state. The list leaves out further states, from +20 up.", "Band gap (PBE+D3): none, as the valence and conduction bands overlap, by at least 0.04 eV. The density of states at the Fermi level, averaged over about 0.1 eV, is 2.35 per eV per atom. Its spin polarisation is 100%, in favour of the majority spin. It is a half-metal: the minority spin has a gap of 5.02 eV, with the Fermi level 1.18 eV above the gap's lower edge. But PBE puts europium's filled 4f states too high, which often closes a gap, and makes what is said of the two spins unreliable. The electrons here nearly fill whole bands, so the real crystal may well be a semiconductor."], "on_the_method": {"caveats": ["A moment of about 6 μB marks Eu as trivalent, or nearly so. The real trivalent ion has no moment in its ground state, since its orbital moment, which is left out here, cancels its spin. PBE+D3 also puts its one empty majority-spin 4f level at or just above the Fermi level, which closes any real gap or makes it far too narrow.", "The density of states at the Fermi level, averaged over about 0.1 eV, is 2.35 per eV per atom. Its spin polarisation is 100%, in favour of the majority spin. It is a half-metal: the minority spin has a gap of 5.02 eV, with the Fermi level 1.18 eV above the gap's lower edge. But PBE puts europium's filled 4f states too high, which often closes a gap, and makes what is said of the two spins unreliable."]}}, "run_times": {"this_calculation": ["PBE+D3 single point, 7 runs (16 atoms, spin-polarised): from 10 s (48 k-points) to 63 s (90 k-points, light settings) on 4 vCPUs, summing to 4.2 min.", "PBE+D3 single point, 13 runs (spin-polarised): from 6 s (32 atoms, 48 k-points, light settings) to 2.8 min (64 atoms, 108 k-points) on 16 vCPUs, summing to 6.1 min.", "PBE+D3 relaxation, 2 runs (spin-polarised): 46 s (16 atoms, 200 k-points, 7 steps) and 3.9 min (64 atoms, 48 k-points, 9 steps) on 16 vCPUs.", "PBE+D3 single point with band energies, 2 runs (16 atoms, 432 k-points, spin-polarised): 44 s (bands at 45 k-points) and 49 s (bands at 206 k-points) on 16 vCPUs (Intel Xeon).", "s-dftd3, D3 dispersion energies at several volumes (16 atoms): 1 s on 4 vCPUs (AMD EPYC).", "Together these used 3.6 vCPU-hours."]}}